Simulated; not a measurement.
{"formula": "V6W5Al", "space_group": "Cmmm", "property": "plasma frequency and Fermi velocity", "method": {"name": "r²SCAN", "program": "The DFT code and BoltzTraP2 26.3.1", "known_error": "In our tests on 28 metals, its plasma frequencies missed the measured ones by 13% in the median and were mostly too high, most of all in the magnets Fe and FeSn, at 1.7 and 2.6 times the measured."}, "notes": ["BoltzTraP2 interpolated the bands from 9936 irreducible k-points. The sums over the Fermi surface are at 300 K, without spin–orbit coupling. The plasma frequency is Drude's, unscreened. All electrons are taken to have one mean free path λ, which isn't calculated. Correlations that make electrons heavier are left out."], "caution": "The crystal's structure or ground state is in some doubt; see the notes after the results.", "values": {"plasma_frequency_eV": 3.78, "rms_fermi_velocity_1e5_m_per_s": 2.86, "resistivity_times_mean_free_path_1e-16_ohm_m2": 11.1, "lowest_plasma_frequency_eV": 3.11, "highest_plasma_frequency_eV": 4.29, "resistivity_times_mean_free_path_along_best_axis_1e-16_ohm_m2": 9.38, "resistivity_times_mean_free_path_along_worst_axis_1e-16_ohm_m2": 14.6}, "structure": {"cell": {"a": 4.326, "b": 13.058, "c": 6.122}, "sites": [["V", "4k", 0, 0, 0.2419], ["V", "8n", 0, 0.3317, 0.2495], ["W", "2b", 0.5, 0, 0], ["W", "4i", 0, 0.1661, 0], ["W", "4j", 0, 0.163, 0.5], ["Al", "2c", 0.5, 0, 0.5]], "relaxed_in": "r²SCAN", "starting_structure": "a calculated one from the Alexandria database"}, "ground_state": {"method": "r²SCAN", "program": "dft", "energy_above_hull_meV_per_atom": 50, "magnetic_order": "none"}, "notes_on_the_results": {"notes": ["The plasma frequency is 4.29 eV along c, 3.84 along a and 3.11 along b, with a root mean square of 3.78. On their own k-mesh, these sums have 0.96 states per eV and atom at the Fermi level.", "The resistivity times λ is 9.38 × 10⁻¹⁶ Ω m² along c, 10.6 along a and 14.6 along b, with a harmonic mean of 11.1.", "The remaining notes are on the crystal's structure and ground state.", "Another structure of this formula, one built by analogy with a form of V₆Cr₅Al, in space group Immm, lies 12 meV per atom below the crystal."]}, "run_times": {"this_property": ["r²SCAN single point with band energies, 22 runs (12 atoms, 270 k-points): from 8 s (bands at 88 k-points) to 69 s (bands at 1,104 k-points) on 16 vCPUs, summing to 8.8 min.", "BoltzTraP2, band interpolation and Boltzmann transport, 4 runs (12 atoms, 10 bands): from 4 s (88 irreducible k-points) to 11 s (1,296 irreducible k-points) on 4 vCPUs (AMD EPYC), summing to 25 s.", "BoltzTraP2, band interpolation and Boltzmann transport, 2 runs (12 atoms, 10 bands): 61 s (3,531 irreducible k-points) and 5.8 min (9,936 irreducible k-points) on 32 vCPUs.", "Together these used 6.0 vCPU-hours."]}}